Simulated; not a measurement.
{"material": "amorphous SiO₂/largely crystalline HfO₂ with an oxide layer of Ba", "family": "dipole layers between amorphous silica and largely crystalline hafnia", "design": {"dopant": "Ba", "codopant": null, "share": 50}, "added_cations_1e14_per_cm2": {"Ba": 7.26}, "method": "Learned potentials made this structure. NEP89 quenched the two films, and PET-MAD relaxed them, and then, with every mass set to 25 u, melted the middle of the stack at 5000 K, held it at 3200 K for 4.5 ps, cooled it to 1400 K in 9 ps and then to 100 K, and relaxed it. r²SCAN at 500 eV (PAW, Γ point, dipole correction) then relaxed it for up to 12 steps, towards 0.12 eV/Å. Atoms tagged 0 stayed where the potentials put them, and those tagged 2 moved as one body. The undoped stacks' and crystalline oxides' values were calculated beforehand in the DFT code, with the same PAW files. A threshold shift is the vacuum step of a blank, which is the same stack with a layer of HfO₂, less this stack's.", "check_against_measurements": "This method missed its check: for six elements, differences between mean shifts were 0.32 V off, where 0.25 was allowed and predicting no change gives 0.44. That supports a large change's direction, and not its size. The other quantities are unchecked. No measured shift was compared for Ba.", "limits": "There is no silicon channel, gate metal or fixed charge, and the layer was put at the interface by hand. The potentials have no explicit long-range electrostatics. PET-MAD's energies favour large dipoles more than r²SCAN's do, so it probably exaggerates differences between layers. The slab's free faces can set its gap. The melt's height is fixed by an assumed volume for each oxide, which the added thickness mostly repeats.", "note": "This is one small glass. Its step scatters from glass to glass by 0.6 to 1.2 V, depending on the layer, so only the mean of many is a prediction. A state's shares are as the DFT code divides it among the atoms, and another division would give other shares.", "zero_of_the_shifts": "The blank only adds HfO₂ to HfO₂, which should shift nothing, yet its vacuum step lies 0.26 ± 0.05 V from that of the stack with no layer, for an unknown cause. So the zero of these shifts is unsure by about that much, and those from the blank were mostly more negative than the measured ones.", "threshold_shift_of_all_cells_V": {"mean": -1.329, "standard_error": 0.079, "cells": 126, "mean_from_the_stack_with_no_layer": -1.066}, "r2SCAN": {"vacuum_step_hafnia_less_silica_eV": -1.116, "slab_gap_eV": 3.641, "highest_filled_state_shares": {"O": 0.94, "Si": 0.04, "Hf": 0.0, "Ba": 0.02}, "lowest_empty_state_shares": {"O": 0.41, "Si": 0.0, "Hf": 0.58, "Ba": 0.02}, "threshold_shift_V": -0.403, "largest_force_left_eV_per_angstrom": 0.395, "dopants": {"Ba": {"effective_coordination_number": 5.56, "oxygen_bond_angstrom": 2.7, "share_of_its_oxygens_on_Si": 0.56, "share_of_its_oxygens_on_Hf": 0.54}}, "Si_O_Si_bridges": 42, "oxygens_on_one_Si": 12, "O_O_bonds": 0}, "structure_from_the_learned_potentials": {"cell_angstrom": [10.5, 10.5, 30.0], "elements": "O Si O Si O O O Si O O Si Si O O Si Si O Si O Si O O O O O O Si O O Si Si O Si O O O O O O O O O Si O Si Si Si Si O O O O O O O O Si Si O O O O Si Si O O Si O O O O Si O O Hf O Hf O O O O O O O Hf Hf O Hf O O O O O O O O O O O Hf O Hf O O O Hf Hf O Hf O Hf O O O O Hf O O O O O Hf Hf Hf O Hf O Hf O O O O O Hf Hf O Hf Hf Hf O Hf O Hf O Ba O O O Ba O Ba O Ba Ba Ba O Ba Ba O O", "tags": "1001101011100111000101100011100111001000000110010111100010001011001111101211211111111112221221112222222121112221222121212221111122212112222111221111111111111111", "positions_angstrom": [[3.508, 1.174, 11.739], [8.084, 5.656, 6.8], [2.458, 1.23, 7.997], [3.162, 2.693, 11.51], [4.192, 6.594, 10.223], [4.621, 7.228, 5.706], [4.502, 3.628, 11.484], [8.967, 0.831, 7.385], [3.113, 8.418, 12.755], [6.27, 8.028, 10.772], [2.766, 4.485, 13.848], [7.81, 8.662, 7.002], [7.625, 8.585, 8.635], [6.234, 5.19, 10.328], [2.149, 7.169, 12.566], [7.753, 8.269, 10.166], [8.011, 5.58, 8.429], [2.859, 3.557, 5.968], [8.404, 7.239, 6.474], [5.621, 6.504, 11.118], [5.014, 1.647, 7.443], [8.445, 6.863, 10.688], [9.154, 1.957, 11.613], [6.356, 9.006, 6.37], [0.539, 3.223, 8.165], [4.599, 8.04, 8.169], [5.941, 3.651, 10.755], [9.205, 4.414, 10.595], [2.298, 6.838, 16.089], [5.016, 5.669, 6.12], [3.93, 6.607, 8.595], [0.178, 1.299, 13.694], [1.221, 7.353, 9.466], [2.944, 5.806, 12.905], [9.648, 1.973, 6.436], [4.716, 5.544, 7.698], [2.336, 2.947, 10.103], [10.43, 6.488, 9.153], [6.643, 5.344, 6.036], [5.637, 10.237, 8.959], [2.336, 6.854, 8.353], [2.965, 3.714, 7.579], [6.07, 1.26, 8.59], [7.06, 3.346, 11.888], [1.027, 6.389, 15.182], [10.417, 3.417, 6.646], [4.815, 8.59, 6.64], [9.811, 0.761, 12.495], [9.85, 0.458, 8.679], [8.92, 9.313, 10.572], [7.875, 0.826, 15.59], [1.404, 4.812, 14.771], [1.545, 7.153, 11.041], [3.967, 4.629, 5.373], [7.546, 1.38, 7.943], [0.984, 8.976, 9.245], [7.722, 10.058, 14.522], [3.644, 0.997, 6.855], [3.87, 9.921, 6.424], [9.304, 4.615, 6.416], [2.364, 3.267, 12.828], [1.226, 3.705, 5.664], [9.053, 5.737, 9.678], [8.71, 3.486, 11.887], [8.76, 9.914, 6.597], [3.258, 1.998, 5.608], [10.268, 9.975, 9.902], [0.911, 7.168, 13.689], [5.999, 2.51, 9.644], [5.816, 6.386, 12.684], [0.336, 0.086, 11.318], [2.073, 2.758, 8.531], [7.089, 2.363, 18.58], [3.285, 9.177, 22.806], [7.75, 4.308, 18.201], [8.588, 8.069, 20.988], [1.533, 8.063, 23.091], [1.44, 7.846, 21.012], [2.983, 9.92, 18.671], [1.35, 2.696, 20.904], [7.259, 4.337, 16.393], [0.304, 8.024, 18.646], [2.253, 1.69, 15.966], [4.639, 0.789, 20.257], [4.848, 9.478, 19.503], [2.837, 6.344, 20.442], [6.933, 10.42, 19.746], [10.284, 0.15, 24.194], [8.532, 4.248, 24.62], [5.031, 4.247, 24.627], [10.069, 6.48, 15.859], [8.535, 1.442, 24.569], [1.535, 9.502, 24.618], [5.296, 7.84, 20.707], [3.274, 9.509, 16.109], [6.279, 5.25, 19.201], [10.283, 9.177, 22.804], [8.532, 9.499, 24.62], [5.033, 6.69, 24.57], [3.285, 5.397, 24.196], [10.28, 1.4, 22.609], [3.285, 0.146, 24.196], [1.53, 6.691, 24.563], [8.572, 2.524, 20.937], [1.529, 1.443, 24.566], [10.179, 6.99, 20.247], [6.626, 1.716, 20.498], [3.222, 2.359, 18.453], [6.783, 0.148, 24.196], [3.286, 3.928, 22.805], [8.532, 2.812, 23.094], [9.689, 3.62, 18.47], [6.779, 3.928, 22.806], [3.285, 1.4, 22.614], [5.034, 9.498, 24.623], [10.16, 3.81, 20.364], [6.778, 6.651, 22.614], [8.726, 9.998, 17.83], [6.781, 9.179, 22.804], [3.258, 7.182, 18.729], [10.283, 6.65, 22.61], [8.532, 8.063, 23.094], [6.782, 5.396, 24.198], [9.367, 8.272, 17.05], [0.966, 5.415, 20.167], [3.537, 0.84, 17.099], [5.618, 9.557, 17.708], [2.12, 8.468, 17.41], [1.536, 4.249, 24.62], [3.284, 6.651, 22.612], [5.037, 1.441, 24.572], [3.445, 4.553, 20.0], [8.534, 6.688, 24.564], [3.344, 2.543, 20.354], [7.097, 6.684, 20.288], [10.284, 3.926, 22.805], [5.033, 8.06, 23.095], [1.535, 2.812, 23.092], [10.284, 5.397, 24.193], [8.781, 5.343, 20.564], [6.987, 0.524, 17.498], [5.202, 3.019, 21.059], [5.032, 2.81, 23.096], [6.782, 1.402, 22.612], [3.807, 9.611, 10.366], [8.17, 8.659, 15.316], [8.334, 6.954, 18.601], [6.198, 9.942, 14.06], [9.824, 10.456, 20.223], [8.694, 10.252, 13.174], [8.537, 6.597, 13.541], [9.058, 4.094, 13.313], [4.884, 7.913, 14.677], [2.349, 0.179, 13.9], [10.357, 2.749, 15.671], [0.53, 9.08, 16.366], [6.175, 2.805, 14.479], [4.028, 4.643, 17.418], [5.334, 1.505, 16.597], [4.029, 4.266, 14.783]]}, "structure_after_r2SCAN": {"cell_angstrom": [10.5, 10.5, 30.0], "elements": "O Si O Si O O O Si O O Si Si O O Si Si O Si O Si O O O O O O Si O O Si Si O Si O O O O O O O O O Si O Si Si Si Si O O O O O O O O Si Si O O O O Si Si O O Si O O O O Si O O Hf O Hf O O O O O O O Hf Hf O Hf O O O O O O O O O O O Hf O Hf O O O Hf Hf O Hf O Hf O O O O Hf O O O O O Hf Hf Hf O Hf O Hf O O O O O Hf Hf O Hf Hf Hf O Hf O Hf O Ba O O O Ba O Ba O Ba Ba Ba O Ba Ba O O", "tags": "1001101011100111000101100011100111001000000110010111100010001011001111101211211111111112221221112222222121112221222121212221111122212112222111221111111111111111", "positions_angstrom": [[3.484, 1.161, 11.845], [8.084, 5.656, 6.8], [2.458, 1.23, 7.997], [3.151, 2.672, 11.527], [4.181, 6.619, 10.219], [4.621, 7.228, 5.706], [4.534, 3.567, 11.516], [8.967, 0.831, 7.385], [3.298, 8.4, 12.627], [6.266, 8.054, 10.761], [2.745, 4.517, 13.753], [7.81, 8.662, 7.002], [7.625, 8.585, 8.635], [6.181, 5.213, 10.278], [2.262, 7.198, 12.485], [7.763, 8.262, 10.167], [8.011, 5.58, 8.429], [2.859, 3.557, 5.968], [8.404, 7.239, 6.474], [5.613, 6.532, 11.097], [5.014, 1.647, 7.443], [8.42, 6.843, 10.692], [9.152, 1.984, 11.385], [6.356, 9.006, 6.37], [0.539, 3.223, 8.165], [4.599, 8.04, 8.169], [5.932, 3.674, 10.714], [9.273, 4.424, 10.518], [2.363, 6.991, 16.002], [5.016, 5.669, 6.12], [3.93, 6.607, 8.595], [0.155, 1.462, 13.5], [1.222, 7.356, 9.447], [2.989, 5.801, 12.786], [9.648, 1.973, 6.436], [4.716, 5.544, 7.698], [2.375, 2.912, 10.093], [10.43, 6.488, 9.153], [6.643, 5.344, 6.036], [5.637, 10.237, 8.959], [2.336, 6.854, 8.353], [2.965, 3.714, 7.579], [6.07, 1.26, 8.59], [7.114, 3.414, 11.786], [1.098, 6.537, 15.08], [10.417, 3.417, 6.646], [4.815, 8.59, 6.64], [9.823, 0.857, 12.326], [9.85, 0.458, 8.679], [8.956, 9.285, 10.547], [7.947, 1.059, 15.323], [1.43, 4.952, 14.692], [1.584, 7.188, 11.004], [3.967, 4.629, 5.373], [7.546, 1.38, 7.943], [0.984, 8.976, 9.245], [7.742, 10.274, 14.298], [3.644, 0.997, 6.855], [3.87, 9.921, 6.424], [9.304, 4.615, 6.416], [2.276, 3.333, 12.738], [1.226, 3.705, 5.664], [9.057, 5.759, 9.662], [8.76, 3.497, 11.774], [8.76, 9.914, 6.597], [3.258, 1.998, 5.608], [10.28, 9.965, 9.87], [1.042, 7.312, 13.606], [5.983, 2.527, 9.616], [5.824, 6.4, 12.659], [0.378, 0.117, 11.24], [2.073, 2.758, 8.531], [7.288, 2.861, 18.063], [3.514, 9.655, 22.386], [8.03, 5.112, 17.672], [8.784, 8.515, 20.542], [1.762, 8.541, 22.671], [1.727, 8.321, 20.613], [2.837, 10.371, 18.352], [1.569, 3.172, 20.479], [7.245, 5.059, 15.949], [0.398, 8.44, 18.305], [2.252, 1.821, 15.616], [4.87, 1.167, 19.666], [4.66, 9.745, 19.149], [3.112, 6.75, 20.093], [7.485, 11.093, 19.409], [10.513, 0.628, 23.774], [8.761, 4.726, 24.2], [5.26, 4.725, 24.207], [10.135, 6.643, 15.749], [8.764, 1.92, 24.149], [1.765, 9.98, 24.198], [5.442, 8.236, 20.388], [3.461, 9.731, 15.907], [6.534, 5.635, 18.912], [10.512, 9.655, 22.384], [8.761, 9.977, 24.2], [5.262, 7.168, 24.15], [3.514, 5.875, 23.776], [10.509, 1.878, 22.189], [3.514, 0.624, 23.776], [1.759, 7.169, 24.143], [8.824, 3.07, 20.521], [1.758, 1.921, 24.146], [10.462, 7.456, 19.984], [6.94, 2.332, 20.01], [3.305, 2.827, 18.022], [7.013, 0.626, 23.776], [3.515, 4.406, 22.385], [8.761, 3.29, 22.674], [9.855, 4.188, 18.029], [7.008, 4.406, 22.386], [3.514, 1.878, 22.194], [5.263, 9.976, 24.203], [10.383, 4.305, 19.905], [7.007, 7.129, 22.194], [8.935, 10.348, 17.423], [7.01, 9.657, 22.384], [3.555, 7.783, 18.473], [10.512, 7.128, 22.19], [8.761, 8.541, 22.674], [7.011, 5.874, 23.778], [9.444, 8.598, 16.702], [1.229, 5.886, 19.773], [3.555, 1.185, 16.814], [5.838, 9.754, 17.648], [2.172, 8.77, 17.088], [1.765, 4.727, 24.2], [3.514, 7.129, 22.192], [5.266, 1.919, 24.152], [3.678, 4.986, 19.59], [8.764, 7.166, 24.144], [3.546, 2.945, 19.918], [7.272, 7.146, 19.943], [10.513, 4.404, 22.385], [5.262, 8.538, 22.675], [1.764, 3.29, 22.672], [10.513, 5.875, 23.773], [9.049, 5.86, 20.175], [7.13, 0.865, 17.313], [5.366, 3.426, 20.647], [5.261, 3.288, 22.676], [7.011, 1.88, 22.192], [3.743, 9.689, 10.306], [8.11, 8.855, 15.087], [8.358, 7.27, 18.043], [6.215, 10.284, 13.828], [10.093, 10.948, 19.756], [8.73, 10.348, 12.988], [8.381, 6.425, 13.652], [9.13, 4.035, 13.218], [5.105, 8.192, 14.562], [2.069, -0.034, 13.811], [10.353, 2.876, 15.452], [0.656, 9.262, 15.887], [6.043, 2.708, 14.142], [4.4, 5.024, 17.061], [5.424, 1.665, 16.384], [4.005, 4.211, 14.66]]}, "run_times": ["melt and quench of 2 cells with the learned potential PET-MAD, 64 runs (160 atoms): 2,282 to 7,462 s each on 4 vCPUs (AMD EPYC, Intel Xeon).", "r²SCAN relaxation, 126 runs (160 atoms): 100 to 864 s each on 16 vCPUs (AMD EPYC, Intel Xeon).", "HSE06 single point, 4 runs (160 atoms): 441 to 710 s each on 16 vCPUs (AMD EPYC, Intel Xeon)."]}